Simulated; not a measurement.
{"formula": "SrMoN3", "space_group": "P1", "property": "point defect", "of": {"defect": "Si on N's site", "site": ["N", "1a", 0.6517, 0.3822, 0.6819]}, "method": {"name": "HSE06 supercell at one k-point, with the atoms held where r²SCAN left them after a search in PBEsol, and corrected for its size", "program": "VASP 6.6.1, with our DFT code for the band gap and the permittivities, and pydefect 0.10.1 for the correction"}, "notes": ["VASP then ran HSE06 on six of the defect's structures and on the perfect cell, with the atoms held. Those are the states that were stable in r²SCAN or might become so, and the hybrid hasn't tested any other charge. The valence-band top is the perfect cell's highest level, moved by r²SCAN's step from its k-point to the true top, and the gap of 1.4 eV is HSE06's by our DFT code.", "Only the nearest neighbours are listed, so longer bonds may be left out."], "caution": "Some of these results are doubtful; see the notes after them.", "structure": {"cell": {"a": 3.665, "b": 6.319, "c": 6.616, "alpha": 109.94, "beta": 96.42, "gamma": 90.7}, "sites": [["Sr", "1a", 0, 0, 0], ["Sr", "1a", 0.0637, 0.5366, 0.4672], ["Mo", "1a", 0.4763, 0.5125, 0.984], ["Mo", "1a", 0.5392, 0.037, 0.4802], ["N", "1a", 0.0642, 0.1056, 0.4229], ["N", "1a", 0.5127, 0.337, 0.1422], ["N", "1a", 0.5221, 0.8096, 0.1673], ["N", "1a", 0.5531, 0.8701, 0.6455], ["N", "1a", 0.6517, 0.3822, 0.6819], ["N", "1a", 0.9462, 0.4907, 0.8427]], "relaxed_in": "r²SCAN", "starting_structure": "a calculated one from the Alexandria database"}, "values": {"host_band_gap_eV": 1.42, "stable_charges": null, "transition_levels": [{"charges": "+3/+2", "above_valence_band_eV": 0.7, "below_conduction_band_eV": 0.72}, {"charges": "+2/0", "above_valence_band_eV": null, "below_conduction_band_eV": null}]}, "ground_state": {"method": "r²SCAN", "program": "our DFT code", "energy_above_hull_meV_per_atom": 54, "magnetic_order": "none"}, "notes_on_the_results": {"notes": ["Charges from +3 to −1 were calculated, in a supercell of 60 atoms whose images lie 9.7 Å apart. There, at one mean-value k-point, away from Γ, VASP relaxed 17 defect structures with PBEsol, and then, with r²SCAN, the best at each charge that the defect held. A relaxation stops, often at its first step in the second functional, once it is predicted to gain under 4 meV more in the first or 8 meV in the second, and that gain is counted. One that runs out of steps may have up to 50 meV left. The size correction (after Kumagai and Oba) uses a static permittivity of 13 to 22 by axis. Of three sites it is on the one that is lowest at a charge of −1, by 2.22 and 3.83 eV in PBEsol. Its other charges were started only there, and on another site its levels may differ. Of the six sites that N has, only three were calculated.", "The study in r²SCAN has these doubts. The charge +1 misses being stable by 0.38 eV. But its electron is taken to move with the conduction-band bottom from r²SCAN to HSE06, which adds 0.30 eV, while those at 0 aren't, in much the same structure. So it may be stable, and its energy and levels aren't settled. Whether a charge more negative than +1 is stable isn't known, since that turns on an energy that this method can't give. The hybrid ran only on its structures, so a level beside a charge of +1 isn't settled here either.", "A charge of −1 isn't counted, since its last carriers may belong to the host, and stay near the defect only in so small a cell. But it may be a real state of the defect.", "As the Fermi level rises through the gap, the defect's charge seems to go from +3 to +2, then 0, then −1. (+3/+2) lies 0.70 eV above the valence-band top and 0.72 eV below the conduction-band bottom. (+2/0) isn't settled, and came out 0.96 eV above the valence-band top and 0.47 eV below the conduction-band bottom. It takes more than one electron at once (negative U), and there the charge +1 lies 0.13 eV higher. (0/−1) isn't settled, and came out 1.22 eV above the valence-band top and 0.21 eV below the conduction-band bottom.", "Counting from the valence-band top, the study from r²SCAN's energies, in the same gap, has (+3/+2) at 0.77 eV; (+2/0) at 0.90 eV. Not all of that study's levels are settled.", "At a charge of −1, it has 2 N at 1.72 Å, where N had 1 N at 1.41 Å, and lies 1.4 Å off the site. At a charge of 0, with one unpaired electron and 58% of the atoms' spin on three Mo, it has 2 N at 1.72 Å, where N had 1 N at 1.41 Å, and lies 1.4 Å off the site. At a charge of +2, with one unpaired electron and 57% of the atoms' spin on three Mo, it has 2 N at 1.70 Å, where N had 1 N at 1.41 Å, and lies 1.6 Å off the site. At a charge of +3, it has 2 N at 1.70 Å, where N had 1 N at 1.41 Å, and lies 1.6 Å off the site.", "At a charge of +1, HSE06 leaves a force of 0.9 eV/Å, net of any in the perfect cell, on an atom of a localised state that misses being stable by 0.13 eV, so that state might gain up to some tenths of an eV by relaxing.", "The remaining notes are on the crystal's structure and ground state.", "Learned potentials relaxed some other structures of this formula and put them higher, and DFT didn't calculate them, so one may still be lower.", "At its size, the gap in r²SCAN is typically 20 to 40% too narrow, by our tests, and can be under half the real one."], "on_the_method": {"known_error": "Only two deep acceptors' levels were checked, which were 0.06 and 0.13 eV deeper than measured."}}, "run_times": {"this_property": ["Our DFT code, r²SCAN single point (10 atoms, 60 k-points): 8 s on 4 vCPUs (AMD EPYC).", "Our DFT code, HSE06 single point with band energies (10 atoms, 128 k-points, bands at 4 k-points): 2.5 min on 16 vCPUs (AMD EPYC).", "Our DFT code, r²SCAN single point with band energies (10 atoms, 128 k-points, bands at 4 k-points): 14 s on 4 vCPUs (AMD EPYC).", "Our DFT code, r²SCAN DFPT Γ-point phonons, permittivity and Born charges with their ground state (10 atoms, 180 k-points, further k-points of its own for the field's response): 71 s on 16 vCPUs (AMD EPYC).", "pydefect, finite-size charge corrections, 29 runs: 2 to 4 s each on 4 vCPUs, summing to 74 s.", "Its runs, timed or not, include those on the perfect crystal, and the semilocal search for the defect's structures."]}}